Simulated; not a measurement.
{"formula": "RbCuGaF6", "space_group": "C2", "property": "relaxed structure and formation energy", "method": {"name": "r²SCAN", "program": "dft", "known_error": "On oxides and halides in our tests, it missed measured formation enthalpies by 0.07 eV per atom and volumes by 1% on average. Its competing phases and elements may have used any of our builds. Put on one zero, their energies agreed within 0.13 meV per atom in nine of ten, but about one magnetic run in fifty ended in another state."}, "notes": ["A learned potential took the relaxation's first steps, and DFT finished it. No distortion of lower symmetry was looked for, except any that an order of spins or orbitals brings, so the crystal may be unstable against one.", "The hull is built from a list of measured and predicted phases of these elements, in the same method. Most of those were relaxed by a learned potential and then loosely by DFT, which in a few left the potential's cell as it was.", "In our tests the cohesive energies of 22 transition metals missed by 0.4 eV per atom on average, and a compound carries its elements' errors in proportion.", "A label such as F1 counts that element's sites, in the structure's order.", "The formation energy is relative to bcc Rb, fcc Cu, α-Ga and F₂ molecules.", "r²SCAN can choose the wrong magnetic order, or give one to a crystal that really has none."], "caution": "Some of these results are doubtful; see the notes after them.", "values": {"formation_energy_eV_per_atom": -2.606, "energy_above_hull_meV_per_atom": 33, "cohesive_energy_eV_per_atom": 4.02, "band_gap_eV": 1.31, "gap_is_direct": false, "least_direct_gap_eV": 1.35, "density_g_per_cm3": 3.79, "volume_Å3_per_atom": 16.18, "magnetic_order": "ferromagnetic", "kind_of_order_is_decided_in_this_method": false, "net_moment_μB_per_formula_unit": 1.0, "dimensions_of_bonding": 3, "is_polar": true, "nearest_neighbours_Å": {"Ga–F": 1.85, "Cu–F": 1.93, "Rb–F": 2.79}, "neighbours": {"Rb": "6 F (2 at 2.79 and 4 at 2.81 Å) [2 more F at 3.62 Å]", "Cu": "6 F (2 at 1.93, 2 at 1.94 and 2 at 2.26 Å) [CuF₆ octahedron, uneven bonds, angles 74 to 97°]", "Ga": "6 F (2 at 1.85 and 4 at 1.93 Å) [GaF₆ octahedron, angles 78 to 102°]", "F1": "1 Cu at 1.93 Å, 1 Ga at 1.93 Å (Cu–F–Ga 101°) and 1 Rb at 2.81 Å", "F2": "1 Ga at 1.85 Å, 1 Cu at 2.26 Å (Ga–F–Cu 96°) and 1 Rb at 2.79 Å", "F3": "1 Ga at 1.93 Å, 1 Cu at 1.94 Å (Ga–F–Cu 105°) and 1 Rb at 2.81 Å"}, "shortest_distances_of_other_pairs_Å": {"Cu–Ga": 2.99}, "lowest_mixture_of_other_formulas": [{"formula": "RbGaF4", "space_group": "Pmmn", "share_of_atoms": 0.667, "formation_energy_eV_per_atom": -3.024, "structure_is_by_analogy": true}, {"formula": "CuF2", "space_group": "P2_1/c", "share_of_atoms": 0.333, "formation_energy_eV_per_atom": -1.833, "structure_is_from": "the Materials Project"}], "energy_above_that_mixture_meV_per_atom": 20}, "structure": {"cell": {"a": 5.408, "b": 8.853, "c": 6.088, "beta": 92.11}, "sites": [["Rb", "2a", 0, 0, 0], ["Cu", "2b", 0, 0.6798, 0.5], ["Ga", "2b", 0, 0.3426, 0.5], ["F", "4c", 0.118, 0.5117, 0.6753], ["F", "4c", 0.1572, 0.2114, 0.6961], ["F", "4c", 0.1973, 0.83, 0.658]], "relaxed_in": "r²SCAN", "before_relaxation": {"source": "a calculated one from the Alexandria database", "space_group": "C2", "cell": {"a": 5.501, "b": 9.067, "c": 6.069, "beta": 91.53}, "sites": [["Rb", "2a", 0, 0, 0], ["Cu", "2b", 0, 0.6774, 0.5], ["Ga", "2b", 0, 0.3412, 0.5], ["F", "4c", 0.1129, 0.5109, 0.6787], ["F", "4c", 0.1529, 0.2137, 0.7026], ["F", "4c", 0.1938, 0.827, 0.6598]]}}, "notes_on_the_results": {"notes": ["The lowest orders that were compared lie within 1 meV per magnetic atom of each other, so in this method the crystal would order only below about 10 K, if at all, unless other pairs of spins couple more strongly.", "Through its 6 F, Cu shares edges with 3 Ga. Through its 6 F, Ga shares edges with 3 Cu. That count leaves out Rb.", "The crystal lies 33 meV per atom above another structure of this formula, one built by analogy with a form of RbCuAlF₆, in space group Pnma. That structure has a formation energy of −2.639 eV per atom and 13.8 Å³ per atom, and is listed with 36 atoms in its primitive cell. On its own mesh of k-points, that structure's gap is 1.3 eV in r²SCAN (a full calculation may find another magnetic order, and a gap that differs by about 1 eV).", "The magnetic order is undecided, since the lowest states are too close to rank with confidence.", "The band gap is indirect, from the zone-boundary point k = (0, 0, 0.5) to the zone-boundary point k = (0, 1, 0.5). Both edges of the gap belong to the minority spin. The least direct gap within one spin lies at the zone-boundary point k = (0, 1, 0.5). Here k is in the reciprocal axes of the conventional cell.", "Without a U, the gap in r²SCAN of a compound with moments on an open d shell can be several times too narrow."]}, "run_times": {"relaxation_and_ground_state": ["The learned potential PET-MAD, first guess at the structure, which DFT may not use (9 atoms): 13 s on 4 vCPUs (AMD EPYC).", "r²SCAN single point, 10 runs: from 7 s (9 atoms, 48 k-points, light settings) to 20 s (18 atoms, 24 k-points, spin-polarised, light settings) on 4 vCPUs (Intel Xeon), summing to 2.4 min.", "r²SCAN single point, 3 runs (spin-polarised): from 12 s (18 atoms, 147 k-points) to 19 s (9 atoms, 294 k-points) on 16 vCPUs, summing to 50 s.", "r²SCAN relaxation (9 atoms, 60 k-points, spin-polarised, 6 steps): 13 s on 16 vCPUs (Intel Xeon).", "r²SCAN single point with band energies, 2 runs (9 atoms, 294 k-points, spin-polarised): 24 s (bands at 31 k-points) and 32 s (bands at 136 k-points) on 16 vCPUs (Intel Xeon).", "Together these used 42 vCPU-minutes."]}}